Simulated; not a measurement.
{"formula": "Ge3TeSe2", "space_group": "P3m1", "property": "point defect", "of": {"defect": "Ge vacancy", "site": ["Ge", "1b", "1/3", "2/3", 0.323]}, "method": {"name": "HSE06 supercell at one k-point, with the atoms held where r²SCAN+rVV10 left them after a search in PBEsol, and corrected for its size", "program": "VASP 6.6.1, with our DFT code for the band gap and the permittivities, and pydefect 0.10.1 for the correction"}, "notes": ["Charges from +2 to −2 were calculated, in a supercell of 54 atoms whose images lie 12.0 Å apart. There, at one mean-value k-point, away from Γ, VASP relaxed 25 defect structures with PBEsol, and then, with r²SCAN+rVV10, the best at each charge that the defect held. A relaxation stops, often at its first step in the second functional, once it is predicted to gain under 4 meV more in the first or 8 meV in the second, and that gain is counted. One that runs out of steps may have up to 50 meV left. The size correction (after Kumagai and Oba) uses a static permittivity of 35 to 99 by axis. Of three sites it is on the one that is lowest at a charge of −2, by 0.03 and 0.04 eV in PBEsol. Its other charges were started only there, and on another site its levels may differ.", "At a charge of 0 or above, the vacancy's holes can bond the anions around it in many ways. So further starting structures brought those anions together, or moved one towards the empty site. The most promising new structures, if any, were also relaxed in r²SCAN+rVV10, and count where it finds them clearly lower. A still lower one isn't ruled out.", "A shallow level's depth isn't the hybrid's own, since the model takes its mass and permittivity from the study in r²SCAN.", "The remaining notes are on the crystal's structure and ground state.", "Without spin–orbit coupling, a narrow gap in r²SCAN+rVV10 of a compound of Sb, Te, Hg or Tl can be too wide as well as too narrow.", "With spin–orbit coupling a gap in r²SCAN+rVV10 is usually too narrow, so it needn't be nearer the real one than the gap without."], "values": {"host_band_gap_eV": 0.69, "stable_charges": [0, -1, -2], "transition_levels": [{"charges": "0/-1", "above_valence_band_eV": 0.0, "below_conduction_band_eV": 0.69, "kind": "shallow acceptor"}, {"charges": "-1/-2", "above_valence_band_eV": 0.0, "below_conduction_band_eV": 0.69, "kind": "shallow acceptor"}]}, "structure": {"cell": {"a": 4.007, "c": 10.456}, "sites": [["Ge", "1a", 0, 0, 0], ["Ge", "1b", "1/3", "2/3", 0.323], ["Ge", "1c", "2/3", "1/3", 0.6801], ["Te", "1a", 0, 0, 0.4702], ["Se", "1b", "1/3", "2/3", 0.8038], ["Se", "1c", "2/3", "1/3", 0.1246]], "relaxed_in": "r²SCAN+rVV10", "starting_structure": "a calculated one from the Open Quantum Materials Database"}, "ground_state": {"method": "r²SCAN+rVV10", "program": "our DFT code", "energy_above_hull_meV_per_atom": 55, "magnetic_order": "none"}, "notes_on_the_results": {"notes": ["VASP then ran HSE06 on three of the defect's structures and on the perfect cell, with the atoms held. Those are the states that were stable in r²SCAN or might become so, and the hybrid hasn't tested any other charge. The valence-band top is the perfect cell's highest level, moved by r²SCAN's step from its k-point to the true top, and the gap of 0.7 eV is HSE06's by our DFT code. These values leave out spin–orbit coupling, which narrows the ground state's gap by 0.12 eV.", "As the Fermi level rises through the gap, the defect's charge goes from 0 to −1, then −2. (0/−1) is shallow: no deeper state of its hole was found, and a hydrogen-like model with a calculated band mass of 0.31 free-electron masses binds it by under 0.01 eV. (−1/−2) is shallow: no deeper state of its hole was found, and a hydrogen-like model with a calculated band mass of 0.31 free-electron masses binds it by under 0.01 eV. No positive state was found to be stable in the gap.", "Counting from the valence-band top, the study from r²SCAN+rVV10's energies, in the same gap, has (0/−1) shallow, under 0.01 eV from the valence-band top by a hydrogen-like model; (−1/−2) shallow, under 0.01 eV from the valence-band top by a hydrogen-like model.", "At a charge of −2, its 3 nearest Te (at first 2.78 Å away) move about 0.05 Å inwards, and its 3 nearest Se (at first 3.11 Å away) move by under 0.05 Å on average."], "on_the_method": {"known_error": "This sort of defect wasn't checked systematically, but donors' levels deeper than 0.1 eV were 0.3 eV from measured ones on average, and anion vacancies' 0.5 eV."}}, "run_times": {"this_property": ["Our DFT code, r²SCAN single point, 2 runs (6 atoms): 5 s (72 k-points) and 8 s (243 k-points) on 4 vCPUs.", "Our DFT code, r²SCAN single point with band energies (6 atoms, 192 k-points, bands at 124 k-points): 11 s on 16 vCPUs (Intel Xeon).", "Our DFT code, r²SCAN single point with band energies, 2 runs (6 atoms, 192 k-points): 6 s (bands at 15 k-points) and 14 s (bands at 39 k-points) on 4 vCPUs.", "Our DFT code, HSE06 single point with band energies, 2 runs (6 atoms, 144 k-points): 58 s (bands at 1 k-point) and 1.9 min (bands at 5 k-points) on 16 vCPUs.", "Our DFT code, r²SCAN single point with band energies (6 atoms, 144 k-points, bands at 4 k-points): 9 s on 4 vCPUs (Intel Xeon Platinum 8488C).", "Our DFT code, r²SCAN DFPT Γ-point phonons, permittivity and Born charges with their ground state (6 atoms, 243 k-points, 1,125-point k-mesh for the density and further k-points of its own for the field's response): 12 min on 4 vCPUs (Intel Xeon Platinum 8488C).", "pydefect, finite-size charge corrections, 24 runs: 2 to 3 s each on 4 vCPUs, summing to 50 s.", "Its runs, timed or not, include those on the perfect crystal, and the semilocal search for the defect's structures."]}}